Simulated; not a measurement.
{"formula": "La2Ti3O9", "space_group": "C2/m", "property": "surface energy and band edges", "of": {"face": "(1 1 0)", "terminations": ["O, with TiO (out of TiO2) at 0.43 Å, LaO at 0.86 Å and TiO2 at 1.31 Å beneath it as cut", "O (out of TiO2), with TiO2 at 0.82 Å, LaO at 1.24 Å, TiO at 1.59 Å, O at 1.69 Å, LaO at 2.06 Å, O at 2.43 Å, TiO at 2.52 Å, LaO at 2.87 Å, TiO2 at 3.29 Å, O at 3.72 Å, TiO2 at 4.14 Å and LaO at 4.59 Å beneath it as cut"]}, "method": {"name": "r²SCAN on a slab", "program": "dft"}, "notes": ["The cut isn't flat, but goes round some atoms.", "The cut breaks 15.9 La–O (2.62 to 2.73 Å) and 10.1 Ti–O (1.91 to 2.09 Å) bonds per nm², for the two new faces together.", "The slab's two sides differ, so its energy and stress are their means, and any pair of numbers is in the order of the terminations.", "The slab is bare and stoichiometric. A learned potential (PET-OMat) chose its cut.", "The remaining notes are on the crystal's structure and ground state.", "The gap in r²SCAN is typically 20 to 30% too narrow, by our tests."], "caution": "Some of these results are doubtful; see the notes after them.", "values": {"mean_surface_energy_J_per_m2": null, "ionisation_energy_eV": null, "electron_affinity_eV": null}, "structure": {"cell": {"a": 16.408, "b": 5.463, "c": 9.528, "beta": 125}, "sites": [["La", "2a", 0, 0, 0], ["La", "2d", 0, 0.5, 0.5], ["La", "4i", 0.1683, 0, 0.5017], ["Ti", "4i", 0.0907, 0, 0.76], ["Ti", "4i", 0.2477, 0, 0.2323], ["Ti", "4i", 0.4182, 0, 0.7553], ["O", "2b", 0, 0.5, 0], ["O", "2c", 0, 0, 0.5], ["O", "4i", 0.1543, 0, 0.9972], ["O", "4i", 0.3293, 0, 0.5001], ["O", "8j", 0.0083, 0.242, 0.2669], ["O", "8j", 0.1591, 0.2511, 0.7263], ["O", "8j", 0.1665, 0.2397, 0.2588]], "relaxed_in": "r²SCAN", "starting_structure": "a calculated one from the Materials Project", "slab": {"atoms": 112, "thickness_A": 20.2, "surface_cell": {"a": 8.65, "b": 8.71, "gamma": 113.4}}}, "ground_state": {"method": "r²SCAN", "program": "dft", "energy_above_hull_meV_per_atom": 31, "magnetic_order": "none"}, "notes_on_the_results": {"notes": ["As cut, the slab has an electric field inside, from a polar cut or from charge that passes between its sides, and it wasn't relaxed. Another termination of this face needn't have one. Such a field tilts a slab's levels, and makes its energy depend on its thickness. So its figures are unreliable, and none is given as a value."], "on_the_method": {"known_error": "None applies, since it gives no value."}}, "run_times": {"this_property": ["The learned potential PET-OMat, first guess at the structure, which DFT may not use (28 atoms): 9 s on 4 vCPUs (AMD EPYC).", "The learned potential PET-OMat, screening and relaxations of candidate slabs, 6 runs (at most 128 atoms): from 2.0 min (1 face) to 15 min (16 faces) on 16 vCPUs, summing to 31 min.", "r²SCAN single point, 28 runs: from 28 s (84 atoms, 4 k-points, cell with vacuum) to 13 min (140 atoms, 49 k-points, cell with vacuum) on 16 vCPUs (AMD EPYC), summing to 89 min.", "r²SCAN single point, 3 runs (28 atoms): from 30 s (48 k-points) to 40 s (54 k-points) on 4 vCPUs (AMD EPYC), summing to 1.7 min.", "r²SCAN single point, 3 runs (28 atoms): from 28 s to 40 s (both of those: 42 k-points) on 4 vCPUs, summing to 1.7 min.", "r²SCAN relaxation in a fixed cell, 6 runs (4 k-points, cell with vacuum): from 34 s (84 atoms, 9 steps) to 5.5 min (168 atoms, 12 steps) on 16 vCPUs (AMD EPYC), summing to 13 min.", "r²SCAN single point with band energies, 3 runs (cell with vacuum): from 4.1 min (168 atoms, 4 k-points, bands at 14 k-points) to 5.6 min (140 atoms, 9 k-points, bands at 20 k-points) on 16 vCPUs (AMD EPYC), summing to 14 min.", "r²SCAN single point with band energies, 2 runs (28 atoms, bands at 1 k-point): 11 s (36 k-points) and 11 s (30 k-points) on 4 vCPUs (AMD EPYC).", "HSE06 single point with band energies (28 atoms, 36 k-points, bands at 3 k-points): 46 s on 16 vCPUs (AMD EPYC).", "HSE06 single point, 3 runs (4 k-points, cell with vacuum): from 2.6 min (84 atoms) to 5.3 min (112 atoms) on 16 vCPUs (AMD EPYC), summing to 11 min.", "Together these used 42 vCPU-hours.", "These runs were for 8 cuts of its faces together."]}}